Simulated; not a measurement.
{"formula": "LaScIr4", "space_group": "F-43m", "property": "electric field gradients and quadrupole couplings", "method": {"name": "r²SCAN", "program": "dft", "known_error": "These runs use's own PAW data, which differ from the ground state's."}, "notes": ["The gradients are for atoms at rest. Vzz is the tensor's principal value of largest size. A coupling is the size of eQVzz/h, for the isotope's tabulated quadrupole moment Q (Stone, IAEA, INDC(NDS)-0833, 2021).", "Spin–orbit coupling is left out, which can move the gradients at and beside Ir. In our tests it moved some heavy elements' by next to nothing, and Bi's in Bi₂Se₃ by over half."], "caution": "The crystal's structure or ground state is in some doubt; see the notes after the results.", "structure": {"cell": {"a": 7.549}, "sites": [["La", "4a", 0, 0, 0], ["Sc", "4c", 0.25, 0.25, 0.25], ["Ir", "16e", 0.6244, 0.6244, 0.6244]], "relaxed_in": "r²SCAN", "starting_structure": "a calculated one from the Alexandria database"}, "values": {"sites": {"La": {"Vzz_1e21_V_per_m2": 0.0}, "Sc": {"Vzz_1e21_V_per_m2": 0.0}, "Ir": {"Vzz_1e21_V_per_m2": -24.2, "asymmetry": 0.0, "Vzz_axis": "along ⟨111⟩", "isotope": "191Ir", "quadrupole_coupling_size_MHz": 478, "highest_NQR_line_MHz": 239}}}, "ground_state": {"method": "r²SCAN", "program": "dft", "energy_above_hull_meV_per_atom": 89, "magnetic_order": "none"}, "notes_on_the_results": {"notes": ["Among the atoms of Ir, Vzz lies along 4 different directions.", "By Löwdin's projections in the DFT code, Ir's d orbitals hold 7.98 electrons, and dxy + dx²−y² − (dxz + dyz)/2 − dz² is +0.25, with z along the axis of Vzz. These counts move charge from anions to cations, so they compare only between sites with like neighbours, and to about 0.03 electron. A positive imbalance makes Vzz more positive, but uneven p orbitals, which aren't counted, often outweigh it.", "The gradient at Ir is less sure than the known error says.", "The remaining notes are on the crystal's structure and ground state.", "Spin–orbit coupling takes the ground state's density of states at the Fermi level from 0.47 to 0.71 per eV per atom. So large a change may come from a sharp peak, and is then unreliable."]}, "run_times": {"this_property": ["r²SCAN single point with electric field gradients (6 atoms, 15×15×15 k-mesh): 46 s on 4 vCPUs (Intel Xeon).", "r²SCAN single point with electric field gradients on a coarser k-mesh as a check (6 atoms, 12×12×12 k-mesh): 11 s on 4 vCPUs (Intel Xeon).", "r²SCAN single point (6 atoms, 9×9×9 k-mesh): 11 s on 4 vCPUs (Intel Xeon).", "Together these used 4.5 vCPU-minutes."]}}